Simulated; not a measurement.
{"formula": "SrHI3O9", "space_group": "P2_1/c", "property": "relaxed structure and ground state", "method": {"name": "r²SCAN+D4", "program": "dft", "in_general": "The crystal is relaxed with density functional theory in a plane-wave PAW code, using r²SCAN+D4, with spin. That is r²SCAN, a meta-GGA functional, with the D4 correction for dispersion forces. DFT starts from a learned potential's guess (PET-MAD or PET-OMat) where that lies near the starting structure, and from the starting structure too where the guess goes far. A few collinear magnetic orders are tried wherever a moment survives, and the relaxation keeps the starting symmetry unless such an order lowers it. All this is at 0 K, for perfectly ordered crystals, without zero-point energy, spin–orbit coupling or a Hubbard U. D4 adds an attraction between pairs of atoms, whose strength goes by their elements, their numbers of neighbours and their estimated charges, and a term for triples. For many elements the pairs' strength can change abruptly with the number of neighbours, which put steps of up to 40 meV per atom in the energies of their measured crystals as we scaled the cells. Such steps turned up with Be, Na, Mg, K, Ca, Cr, Mn, Fe, Co, Ni, Rb, Sr, Tc, Ru, Pd, In, Sn, Cs, Ba, Eu, Re, Os, Tl and Pb, though seldom with some of them. Smaller ones, of up to about 7 meV per atom, also turned up with some of the other elements, most often Mo and W."}, "notes": ["The dispersion term of r²SCAN+D4 can change abruptly with an atom's number of neighbours. As we scaled measured crystals' cells, this put steps of up to 14 meV per atom in the energies of some with Sr. We didn't check this crystal or its elements' references for such a step. One could make its cell and energy wrong."], "structure": {"cell": {"a": 7.042, "b": 15.939, "c": 7.327, "beta": 93.42}, "sites": [["Sr", "4e", 0.2421, 0.0428, 0.3789], ["H", "4e", 0.0511, 0.63, 0.8101], ["I", "4e", 0.1515, 0.2302, 0.0332], ["I", "4e", 0.2665, 0.5265, 0.3795], ["I", "4e", 0.3806, 0.6868, 0.8599], ["O", "4e", 0.1135, 0.5159, 0.1738], ["O", "4e", 0.1412, 0.1846, 0.2626], ["O", "4e", 0.1557, 0.1625, 0.6186], ["O", "4e", 0.1752, 0.0551, 0.0204], ["O", "4e", 0.1757, 0.6119, 0.7637], ["O", "4e", 0.2178, 0.7435, 0.4646], ["O", "4e", 0.4113, 0.2199, 0.015], ["O", "4e", 0.4432, 0.6155, 0.0442], ["O", "4e", 0.4778, 0.0249, 0.8017]], "relaxed_in": "r²SCAN+D4", "starting_structure": "a calculated one from the Open Quantum Materials Database", "before_relaxation": {"space_group": "P2_1/c", "cell": {"a": 6.987, "b": 15.782, "c": 7.273, "beta": 93.35}, "sites": [["Sr", "4e", 0.2431, 0.0421, 0.3818], ["H", "4e", 0.044, 0.6308, 0.8079], ["I", "4e", 0.1469, 0.2299, 0.0326], ["I", "4e", 0.2676, 0.5269, 0.3857], ["I", "4e", 0.3812, 0.6879, 0.8569], ["O", "4e", 0.1152, 0.5178, 0.1747], ["O", "4e", 0.1366, 0.1853, 0.27], ["O", "4e", 0.1562, 0.1611, 0.6247], ["O", "4e", 0.1704, 0.0576, 0.0233], ["O", "4e", 0.1725, 0.6124, 0.7589], ["O", "4e", 0.215, 0.7399, 0.4627], ["O", "4e", 0.4126, 0.218, 0.0163], ["O", "4e", 0.4408, 0.6156, 0.046], ["O", "4e", 0.4823, 0.0265, 0.8063]]}}, "values": {"volume_Å3_per_atom": 14.66, "density_g_per_cm3": 4.96, "formation_energy_eV_per_atom": -0.952, "band_gap_eV": 3.66, "least_direct_gap_eV": 3.66, "magnetic_order": "none"}, "notes_on_the_results": {"notes": ["Relaxed SrHI₃O₉: space group P2_1/c, 56 atoms in the primitive cell, 14.66 Å³ per atom, 4.96 g/cm³", "Neighbours: Sr has 9 O (8 at 2.50 to 2.69 and 1 at 3.11 Å) [1 more O at 3.44 Å]. H has 1 O at 1.00 Å, and faces 1 O at 1.66 Å (O–H···O 178°). I1 and I3 have 4 O (3 at 1.80 to 1.97 and 1 at 2.24 to 2.40 Å). I2 has 3 O (1 at 1.80, 1 at 1.81 and 1 at 1.82 Å) [IO₃ trigonal pyramid]. O1 has 1 I at 1.81 Å and 2 Sr at 2.55 and 2.57 Å. O2 has 2 I at 1.84 and 2.40 Å and 1 Sr at 2.50 Å. O3 has 1 H at 1.66 Å on another atom, 1 I at 1.82 Å and 1 Sr at 2.69 Å. O4 and O9 have 1 I at 1.80 to 1.82 Å and 1 Sr at 2.65 to 2.67 Å. O5 has 1 H at 1.00 Å, 1 I at 1.97 Å and 1 Sr at 2.64 Å. O6 has 1 I at 1.80 Å. O7 has 2 I at 1.85 and 2.24 Å (122° apart). O8 has 1 I at 1.80 Å and 2 Sr at 2.53 and 3.11 Å.", "Formation energy: −0.952 eV per atom, from fcc Sr (space group Fm-3m, ferromagnetic in r²SCAN+D4, unlike the real metal; the moments lower it by about 8 meV per atom), H₂ molecules, solid I₂ (space group Cmce) and O₂ molecules.", "Magnetism: no moments survive from a start with parallel spins.", "Band gap (r²SCAN+D4): 3.66 eV, direct, at the zone-boundary point k = (0.5, 0, 0). Here k is in the reciprocal axes of the conventional cell."]}, "run_times": {"this_calculation": ["The learned potential PET-MAD, first guess at the structure, which DFT may not use (56 atoms): 27 s on 4 vCPUs (AMD EPYC).", "r²SCAN+D4 single point, 2 runs (56 atoms): 41 s (48 k-points) and 44 s (12 k-points, spin-polarised) on 16 vCPUs.", "r²SCAN+D4 relaxation (56 atoms, 12 k-points, 8 steps): 22 s on 16 vCPUs (AMD EPYC).", "r²SCAN+D4 single point with band energies, 2 runs (56 atoms, 16 k-points): 18 s (bands at 15 k-points) and 1.7 min (bands at 47 k-points) on 16 vCPUs.", "Together these used 62 vCPU-minutes."]}}